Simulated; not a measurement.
{"film": "amorphous In–Ga–Zn oxide (In:Ga:Zn = 10:1:1)", "defect": "an added H₂ molecule", "series": "H₂ molecules in amorphous In–Ga–Zn oxide (In:Ga:Zn = 10:1:1), from site to site", "method": "Plane-wave PAW DFT in our DFT code, at the one k-point (¼, ¼, ¼) and at the film's own fixed lattice. r²SCAN found the structures, with the middle of a smooth cutoff at 330 eV in the searches and then at 540 eV. HSE06, DD-PBE0 and HISS are single points at those structures, at 510 eV. DD-PBE0 has 1/ε∞ = 0.25 of exact exchange, by the film's calculated ε∞, and HISS is a double range-separated hybrid. An even number of electrons was relaxed without spin, and then tested for a lower magnetic state in r²SCAN, but in the hybrids only at saddles with a narrow gap. \"HSE06, relaxed\" is no single point, but has each structure converged again in HSE06. At each charge DFT relaxed starting structures about the site, and for a full shell that stayed there a learned potential proposed more. The lowest form at the site was taken, which needn't be the lowest in the cell. Where hops were searched, it then settled, step by step, into any lower minimum that it reaches with its electrons kept, either over less than 0.2 eV or, if that minimum is no hop away, by a way no higher than its lowest hop. Values are for the settled form unless they say otherwise. Only intact H₂ was searched, and a split pair may lie lower. Its turning is treated as a harmonic vibration, which is crude in a wide void. A formation energy has the Fermi level at the conduction edge, counts O from ½O₂ and H from ½H₂ at rest, and has Kumagai and Oba's correction for a charge's images. A level (q/q′) is the Fermi level at which those charges tie. Levels are counted from the same method's conduction edge in the perfect cell, with its atoms at rest, so a negative one is in the gap and a positive one in the band. That edge is at Γ, from a 2×2×2 mesh. Electrons that spread over more than a quarter of the atoms are the band's, and give no value. Atoms' shares and charges, lengths and harmonic wavenumbers are r²SCAN's. A free energy adds the ideal gas and three modes for each atom that comes or goes, and no other change in the film's vibrations or edges. To see whether the glass itself had relaxed, each full shell's form was undone, with any missing O put back in the best of up to 25 holes. A form one hop away wasn't, and may include such a gain. It's the end of one of the lowest few hops, and others may end lower. In, Ga and Zn count as bonded to O within 2.65, 2.35 and 2.5 Å, and to H within 2.45, 2.2 and 2.25. A bond to O is broken or made if it passes that by 0.15 Å on both sides. Coordinates are in Å from the O, the vacant site, the H or the middle of two H.", "film's_making": "The film is modelled by 7 cubic, periodic and stoichiometric cells of 177 atoms, with no surface and no hydrogen of their own. A learned potential cooled each from a melt, at 30 K/ps from 1,900 to 700 K, at no pressure. Most compositions were cooled more slowly, but those like this one then tend to crystallise. 1 more of this film's cells was dropped for beginning to crystallise. r²SCAN relaxed the cells to zero pressure, though a cube keeps a shear stress of about 1 GPa, and aged them: it put a vacancy (neutral, and +2) or a proton at each O, or a hydride beside each metal atom, relaxed, undid that and relaxed again, and kept any form that was over 0.04 eV lower with no O–O or metal–metal bond. A wider search can still find lower ones. A sputtered or ALD film isn't made so, and its structure may differ.", "known_errors": "At 34 sites r²SCAN's search was repeated with twice the effort and another seed. Of their 60 forms, 49 kept their energy within 0.05 eV. Seven came out lower, by up to 0.4 eV (about 30% of r²SCAN's gap), and four higher, by up to 0.75. Forms in five compositions were relaxed again in cells eight times as large, in r²SCAN at the lower cutoff and with no new search. Some bare vacancies then gave their electrons to the band, and fell by 0.4 to 1.5 eV (30% of r²SCAN's gap or more), so the small cell can hold forms that a film wouldn't. They were all three neutral ones whose filled level lay within 0.3 eV of the conduction edge, three of 13 from there to 0.7, and seven of nine at +1 within 0.6, but none of 13 deeper forms. With electrons kept at the defect, 39 levels moved by 0.05 eV (root mean square; 4% of that gap), and 81 formation energies by 0.06, but 20 others, in which more than five atoms move over 0.5 Å, by 0.18 (15%). At the same structures, 16 r²SCAN levels differed in VASP by 0.04 eV, and 40 formation energies by 0.07 (root mean squares; 3 and 5% of the gap). From each method's conduction edge, 29 levels lay on average 0.57 eV higher in r²SCAN than in the RPA with G₀W₀'s edge, and 0.40 higher in HSE06 (19 and 14% of G₀W₀'s gap). DD-PBE0's and HISS's differed from the RPA's by 2 and 5% of it (root mean squares), though their gaps are 17% wider.", "lab_check": "We found no measured energy of H₂ in such a film, so that is unchecked. In crystalline ZnO, r²SCAN's harmonic H–H stretch was 1.4% under the one that measured lines imply.", "cell": {"atoms": "In60 Ga6 Zn6 O105", "side_Å": 13.43, "film's_density_g/cm³": 6.57}, "site": "cell 7, site 142, an O that was chosen beside its cell's widest void", "cell's_gap_eV": {"r²SCAN": 1.16, "HSE06": 2.12, "DD-PBE0": 2.81, "HISS": 3.02, "HSE06, relaxed": 2.11}, "charges": [{"charge": "0", "starting_structures": "33, of which 4 went to another place or bonding", "hydrogen_is": "H₂", "hydrogen": [{"nearest_O_Å": 2.425, "other_H_Å": 0.749, "Bader_charge_e": 0.0}, {"nearest_O_Å": 2.425, "other_H_Å": 0.749, "Bader_charge_e": -0.01}], "from_the_chosen_site_Å": 2.83, "film's_change": {"furthest_move": "O by 0.09 Å"}, "atoms_within_3.5_Å_xyz": "H 0.10 0.34 0.12; H -0.10 -0.34 -0.12; Zn 2.27 -0.29 -1.09; O -2.31 -1.05 -0.81; O 1.80 -1.96 0.31; O -0.53 1.65 -2.04; In 0.69 -1.74 2.04; O 1.08 2.55 0.31; O -2.17 1.52 1.11; In -2.59 -0.57 1.29; O 1.29 -1.25 -2.39; O 0.40 0.06 3.01; In -2.15 0.37 -2.26; O -1.32 -2.21 1.85; In 0.40 2.17 2.32; Ga -0.19 3.14 -0.99", "H's_wavenumbers_cm⁻¹": [4270, 576, 483, 418, 360, 279], "formation_energy_eV": {"r²SCAN": 0.15, "HSE06": 0.25, "DD-PBE0": 0.24, "HISS": 0.18}, "to_add_for_a_free_energy_eV": {"for its H, against 0.05 bar of H₂": {"100 °C": 0.6, "250 °C": 0.8, "400 °C": 1.01}}}], "notes": ["At charge 0, relaxing in HSE06 led to another structure, with a move of 0.6 Å, so that has no value.", "HSE06's relaxation of the perfect film moved an atom by 0.6 Å, so its formation energies may include a change of the film's own."], "note_on_the_runs": "A run of rough relaxations has up to four, with the time of all and the steps of the longest.", "run_times": ["rough r²SCAN relaxations of a search, in our DFT code, 10 runs (177 to 179 atoms): 43 to 496 s each on 8 vCPUs (AMD EPYC, Intel Xeon).", "relaxations with a learned potential, and not DFT (179 atoms): 9 s on one shared H100.", "r²SCAN relaxation and single point, in our DFT code (179 atoms): 251 s on 8 vCPUs (AMD EPYC).", "single points in HSE06, DD-PBE0, HISS, with the search for lower states, in our DFT code (179 atoms): 47 s on one H100.", "HSE06 relaxation and single point, in our DFT code (179 atoms): 31 s on one H100.", "r²SCAN force constants by finite differences, in our DFT code (179 atoms): 610 s on 8 vCPUs (Intel Xeon).", "the molecule H₂ in each method, in our DFT code (2 atoms): 65 s on one H200.", "rough r²SCAN relaxations of a search, in our DFT code (177 atoms): 9 s on one H200.", "r²SCAN relaxation and single point, in our DFT code (177 atoms): 16 s on one H200.", "single points in HSE06, DD-PBE0, HISS, with the search for lower states, in our DFT code (177 atoms): 48 s on one H200.", "HSE06 relaxation and single point, in our DFT code (177 atoms): 28 s on one H200.", "single points in r²SCAN, HSE06, DD-PBE0, HISS, with the search for lower states, in our DFT code (177 atoms): 148 s on one H200.", "single points in HSE06, with the search for lower states, in our DFT code (177 atoms): 44 s on one H200."]}